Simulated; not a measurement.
{"formula": "Cs6H2BrF3", "space_group": "C2/m", "property": "refractive index and optical absorption", "method": {"name": "r²SCAN+rVV10 by independent particles, moved to HSE06's gap, without excitons, local fields, phonons or spin–orbit coupling", "program": "dft", "known_error": "In our tests on 54 crystals with direct gaps over 1.2 eV, it missed the refractive index measured below the gap by 3% on average, while Abbe numbers were about a quarter too high, and absorption near the edge was often only half the measured."}, "notes": ["The onsets rest on HSE06's gap, which is too narrow in such halides, and leave out excitons, which lower a real edge and so take back part of that error. In our tests on five, that gap lay from 1.5 eV under the measured edge of absorption to 0.3 above it.", "Coordinates of k are in the reciprocal axes of the conventional cell.", "The remaining notes are on the crystal's structure and ground state.", "The gap in r²SCAN+rVV10 is typically 20 to 30% too narrow, by our tests."], "values": {"refractive_index_at_long_wavelengths": 1.62, "electronic_permittivity": 2.61, "refractive_index_at_589_nm": 1.64, "refractive_index_at_589_nm_by_polarisation": {"along b": 1.64, "at 46° from a": 1.64, "at 31° from c": 1.65}, "birefringence_at_long_wavelengths": 0.013, "birefringence_at_589_nm": 0.014, "abbe_number": 31, "onset_of_direct_absorption_at_1_per_μm_eV": 4.53, "onset_above_band_gap_eV": 0.18, "onset_of_direct_absorption_at_10_per_μm_eV": 4.73, "direct_absorption_at_589_nm_per_μm": 0, "efficiency_of_an_ideal_solar_cell_0.5_μm_thick_by_direct_absorption_percent": 0.0}, "structure": {"cell": {"a": 19.545, "b": 4.41, "c": 9.041, "beta": 104.67}, "sites": [["Cs", "4i", 0.1634, 0, 0.5893], ["Cs", "4i", 0.1805, 0, 0.0806], ["Cs", "4i", 0.4939, 0, 0.2858], ["H", "4i", 0.3305, 0, 0.6635], ["Br", "2a", 0, 0, 0], ["F", "2c", 0, 0, 0.5], ["F", "4i", 0.335, 0, 0.1736]], "relaxed_in": "r²SCAN+rVV10", "starting_structure": "a calculated one from the Alexandria database"}, "ground_state": {"method": "r²SCAN+rVV10", "program": "dft", "energy_above_hull_meV_per_atom": 45, "magnetic_order": "none"}, "notes_on_the_results": {"notes": ["Every transition is moved up by 0.73 eV, which makes the least direct gap 4.44 eV, as in HSE06. The band gap in HSE06 is 4.36 eV, and without phonons nothing is absorbed between the two.", "The transition across r²SCAN+rVV10's least direct gap, at the zone-boundary point k = (0.5, 0.5, 0), is weak: its Kane energy 2|p|²/m is 0.04 eV, as a mean over polarisations. The first transition at that point whose mean Kane energy is 1 eV or more lies 0.31 eV higher.", "Some polarisation reaches 1 per μm at 4.50 eV, and at 4.61 eV all of them do, a spread of 0.11 eV. The first polarisation lies at 41° from c and the last at 18° from a, 82° apart.", "Up to 11 eV, the mean ε₂, smoothed by 0.1 eV, has peaks of 1.5 at 4.9 eV, 1.7 at 7.3 eV and 1.9 at 10.4 eV."]}, "run_times": {"this_property": ["HSE06 single point with band energies (12 atoms, 15 k-points, bands at 7 k-points): 15 s on 16 vCPUs (Intel Xeon).", "r²SCAN+rVV10 single point with independent-particle optics (12 atoms, 60 k-points, 108 bands, k·p interpolation between the k-points): 83 s on 4 vCPUs (Intel Xeon).", "r²SCAN+rVV10 single point with independent-particle optics (12 atoms, 60 k-points, 1 k-point for the optics, 32 empty bands): 53 s on 4 vCPUs (Intel Xeon).", "Together these used 13 vCPU-minutes."]}}